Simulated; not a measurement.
{"formula": "CsCuZrSe3", "space_group": "Cmcm", "property": "orbital make-up of the electronic states", "method": {"name": "r²SCAN+rVV10, with Löwdin's projections of the states", "program": "our DFT code", "known_error": "In our tests on 61 crystals, our DFT code and VASP agreed within 0.05 eV on a centre and 1 point on a share nine times in ten, but another choice of orbitals often changes a share by 10 to 60% of itself, and typically moves a centre by 0.1 eV, or by 0.3 for an early metal's d and 0.7 for a metal's p."}, "notes": ["Our DFT code projects the states on free atoms' orbitals, made orthogonal by Löwdin's method, and our own script averages over energy, so counts and shares are approximate.", "A shell's centre is the mean energy of the middle 80% of its filled states, over all its element's atoms, and its marks are the means around their 10% and 90% points. Its count includes its share of the bonds, so a formally empty shell has one too.", "Energies are from the valence-band top, and states are counted down to −12 eV, or −17 for Cs 5p, Zr 4d and Se 4p. A shell may have gaps between its marks, so its centre is a mean and needn't be a level. Weight in a distant band can pull a mark far out, and the centre too.", "The shares of the highest filled and the lowest empty state are means over any states that are degenerate with them. Those within 0.3 eV can differ, since a flatter band nearby can outweigh that state.", "The rest of the states lies in shells that aren't named, such as most elements' outer s, or in no orbital, as between the atoms. Most metals' empty p shells aren't projected on, so their neighbours' counts and shares take in part of that weight.", "The empty d shell of Cs isn't projected on, so the other atoms' shares take in part of that weight.", "These states are calculated without spin–orbit coupling, which would split Cs 5p and Se 4p.", "The remaining notes are on the crystal's structure and ground state.", "r²SCAN+rVV10 puts Cu's and Ag's filled d levels too high, so such a compound's gap is typically 0.6 to 1.1 eV too narrow, and can close."], "structure": {"cell": {"a": 3.902, "b": 15.871, "c": 10.21}, "sites": [["Cs", "4c", 0, 0.2556, 0.25], ["Cu", "4c", 0, 0.534, 0.25], ["Zr", "4a", 0, 0, 0], ["Se", "4c", 0, 0.9418, 0.25], ["Se", "8f", 0, 0.3854, 0.5511]], "relaxed_in": "r²SCAN+rVV10", "starting_structure": "a measured one from the Crystallography Open Database"}, "values": {"filled_shells": {"Cs 5p": {"electrons_per_atom": 6.0, "centre_eV": -9.02, "lower_mark_eV": -9.5, "upper_mark_eV": -8.5}, "Cu 3d": {"electrons_per_atom": 9.7, "centre_eV": -2.5, "lower_mark_eV": -3.9, "upper_mark_eV": -1.1}, "Zr 4d": {"electrons_per_atom": 2.7, "centre_eV": null, "lower_mark_eV": null, "upper_mark_eV": -1.4}, "Se 4p": {"electrons_per_atom": 4.8, "centre_eV": -3.21, "lower_mark_eV": -5.0, "upper_mark_eV": -1.1}}, "shares_within_0.3_eV_of_the_valence_band_top_percent": {"Se 4p": 62, "Cu 3d": 31, "Zr 4d": 5, "the rest": 2}, "shares_within_0.3_eV_of_the_conduction_band_bottom_percent": {"Zr 4d": 76, "Se 4p": 14, "Cu 3d": 2, "the rest": 8}, "shares_of_the_highest_filled_state_percent": {"Se 4p": 69, "Cu 3d": 29, "the rest": 1}, "shares_of_the_lowest_empty_state_percent": {"Zr 4d": 77, "Se 4p": 9, "Cu 3d": 3, "the rest": 12}}, "ground_state": {"method": "r²SCAN+rVV10", "program": "our DFT code", "energy_above_hull_meV_per_atom": 0, "magnetic_order": "none"}, "notes_on_the_results": {"notes": ["Part of Zr 4d lies far down, among the s bands, which pull its lower mark down to −9.4 eV, and can pull its centre too, which comes out at −3.57 eV, so neither is given as a value.", "The highest energy at which Cs 5p holds most of the states is −8.48 eV, and the next band begins 2.55 eV above that."]}, "run_times": {"this_property": ["Our DFT code, r²SCAN+rVV10 single point with density of states (12 atoms, 192 k-points, 1,350-point k-mesh for the density of states): 53 s on 16 vCPUs (AMD EPYC)."]}}